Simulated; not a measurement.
{"formula": "C13H18BrNO", "space_group": "P2_1", "property": "spin–orbit splittings at the band edges", "method": {"name": "r²SCAN with spin–orbit coupling", "program": "dft", "known_error": "In our tests on 11 semiconductors with no atom heavier than tellurium, r²SCAN's split-off energies were typically 5% under the measured ones (in Carrier and Wei, arXiv:cond-mat/0403409), while its gaps are usually too narrow, and its spin splittings have had only one test against measurement (Sakano et al., arXiv:1205.3005)."}, "notes": ["The bands, and so the gap, were made self-consistent with spin–orbit coupling, with no atom moved.", "Coordinates of k are in the reciprocal axes of the conventional cell.", "The remaining notes are on the crystal's structure and ground state.", "In a crystal of molecules, the gap in r²SCAN+rVV10 was typically 35 to 45% narrower than by G₀W₀ in our tests."], "values": {"r²SCAN_gap_without_the_coupling_eV": 4.09, "r²SCAN_gap_with_the_coupling_eV": 4.09, "valence_top_at": "near k = (0.17, 0, 0)", "conduction_bottom_at": "zone-boundary point k = (0, 0, 0.5)", "valence_spin_splitting_meV": 2, "valence_spin_splitting_coefficient_α_eV_Å": "under 0.05", "conduction_spin_splitting_meV": 0, "conduction_spin_splitting_coefficient_α_eV_Å": "under 0.05"}, "structure": {"cell": {"a": 8.826, "b": 7.134, "c": 9.756, "beta": 97.54}, "sites": [["C", "2a", 0.0221, 0, 0.3596], ["C", "2a", 0.0671, 0.1653, 0.2721], ["C", "2a", 0.0685, 0.7568, 0.8121], ["C", "2a", 0.0889, 0.3677, 0.7242], ["C", "2a", 0.0909, 0.7306, 0.9548], ["C", "2a", 0.1734, 0.8657, 0.7519], ["C", "2a", 0.2164, 0.4521, 0.2697], ["C", "2a", 0.2139, 0.8118, 0.037], ["C", "2a", 0.2967, 0.949, 0.8327], ["C", "2a", 0.301, 0.2241, 0.4315], ["C", "2a", 0.3153, 0.9206, 0.9747], ["C", "2a", 0.3385, 0.5509, 0.3689], ["C", "2a", 0.4084, 0.3923, 0.465], ["H", "2a", 0.0107, 0.6444, 1.0023], ["H", "2a", 0.0499, 0.3294, 0.8221], ["H", "2a", 0.0749, 0.4611, 0.4729], ["H", "2a", 0.0994, 0.2404, 0.6645], ["H", "2a", 0.128, 0.9215, 0.3939], ["H", "2a", 0.137, 0.1031, 0.1978], ["H", "2a", 0.1216, 0.5429, 0.2292], ["H", "2a", 0.1573, 0.8869, 0.6409], ["H", "2a", 0.2009, 0.4339, 0.7477], ["H", "2a", 0.2315, 0.7903, 0.1477], ["H", "2a", 0.2655, 0.3909, 0.1813], ["H", "2a", 0.2747, 0.1501, 0.5235], ["H", "2a", 0.285, 0.6554, 0.4285], ["H", "2a", 0.3517, 0.123, 0.3654], ["H", "2a", 0.3772, 0.0351, 0.7862], ["H", "2a", 0.4145, 0.433, 0.5735], ["H", "2a", 0.4223, 0.6224, 0.3147], ["H", "2a", 0.5241, 0.3569, 0.4458], ["O", "2a", 0.0399, 0.5698, 0.5241], ["N", "2a", 0.1608, 0.3043, 0.3557], ["Br", "2a", 0.4862, 0.0264, 0.0864]], "relaxed_in": "r²SCAN+rVV10", "starting_structure": "a measured one from the Crystallography Open Database"}, "ground_state": {"method": "r²SCAN+rVV10", "program": "dft", "energy_above_hull_meV_per_atom": 182, "magnetic_order": "none"}, "notes_on_the_results": {"notes": ["Without the coupling, neither edge is a threefold level that lies clear of the other bands, so no split-off energy is given.", "Spins at the valence edge: the band's two branches lie 1.8 meV apart. The edge lies 0.120 Å⁻¹ from Γ, where time reversal makes them meet, and 1.0 meV higher than the band there. Near Γ they have no splitting that is linear in k, or one with a coefficient under 0.05 eV Å. The fit gives about 0.010, which is too small to be resolved here.", "Spins at the conduction edge: the band's two branches lie within 1 meV of each other. Near the zone-boundary point k = (0, 0, 0.5) they have no splitting that is linear in k, or one with a coefficient under 0.05 eV Å.", "The remaining notes are on the crystal's structure and ground state.", "Its volume ends 8% smaller than in the measured structure from which it began. The calculation leaves out thermal and zero-point expansion."]}, "run_times": {"this_property": ["r²SCAN single point, 2 runs (68 atoms): 17 s (18 k-points) and 39 s (72 k-points) on 16 vCPUs (Intel Xeon).", "r²SCAN single point with band energies, 2 runs (68 atoms, 18 k-points): 18 s (bands at 38 k-points) and 32 s (bands at 69 k-points) on 16 vCPUs (AMD EPYC).", "r²SCAN+SOC single point with band energies (68 atoms, 18 k-points, with a search for the band edges over many further k-points): 1.7 min on 16 vCPUs (AMD EPYC).", "Together these used 55 vCPU-minutes."]}}